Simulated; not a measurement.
{"material": "amorphous Sb₃₅Ag₇Se₅₈", "nominal_atomic_percent": {"Ag": 7.0, "Sb": 35.0, "Se": 58.0}, "how_its_cells_were_made": "The learned potential PET-MAD-S 1.6 cooled 6 melts of about 100 atoms (starting temperature 1000 to 1200 K) at 8.2 to 9.2 K/ps, under 1 GPa and with its pressure corrected to DFT's, to 45% of their starting temperature, and then to 300 K in a few ps. VASP, in r²SCAN+rVV10 without spin, then relaxed each glass's atoms and volume at 0 K. The melts were cooled under a load, which was chosen to bring six trial glasses near their measured densities. So fast a quench leaves more disorder than a real glass has, and the composition may really crystallise or unmix.", "cell": "Number 1 of 6. One cell's values scatter about the glass's.", "atoms_in_the_cell": {"Ag": 7, "Sb": 35, "Se": 58}, "structure": {"method": "A learned potential's quench, last relaxed in r²SCAN+rVV10 by our DFT code.", "cubic_cell_side_angstrom": 14.339, "positions_angstrom": {"Ag": [[14.08, 6.92, 7.31], [1.63, 13.18, 0.57], [1.39, 3.81, 12.72], [5.96, 3.49, 10.64], [11.11, 7.49, 14.18], [7.37, 5.05, 1.03], [11.21, 10.77, 10.81]], "Sb": [[1.66, 13.34, 11.03], [11.38, 11.5, 5.59], [4.72, 9.06, 8.43], [9.57, 13.51, 10.3], [2.06, 3.85, 7.14], [12.63, 13.71, 13.03], [8.44, 10.73, 7.71], [4.32, 11.79, 13.62], [3.87, 14.15, 6.77], [3.29, 7.62, 11.89], [0.41, 10.29, 12.3], [3.89, 8.41, 2.51], [2.73, 1.99, 3.91], [5.65, 4.99, 7.05], [7.81, 14.09, 5.89], [8.03, 9.93, 13.29], [8.79, 6.05, 5.23], [12.2, 3.73, 6.5], [7.06, 6.72, 11.61], [10.39, 2.52, 3.11], [14.0, 2.38, 10.42], [4.73, 11.91, 3.86], [7.69, 9.24, 2.88], [14.27, 1.87, 1.48], [9.86, 12.8, 1.98], [10.13, 4.14, 12.63], [9.06, 2.76, 7.86], [10.11, 7.23, 9.0], [0.06, 10.73, 8.4], [11.46, 8.13, 3.19], [13.94, 6.6, 11.46], [13.95, 5.22, 1.4], [0.78, 9.71, 4.56], [5.81, 0.73, 13.32], [3.36, 2.95, 0.72]], "Se": [[13.1, 1.83, 8.04], [1.08, 4.56, 10.24], [4.83, 9.55, 11.05], [8.29, 3.2, 5.4], [11.06, 5.65, 3.93], [1.89, 7.47, 3.8], [9.74, 9.59, 0.89], [9.61, 7.39, 11.58], [1.95, 1.26, 9.87], [7.07, 6.25, 3.33], [1.42, 8.15, 10.16], [5.23, 9.38, 4.58], [7.35, 0.87, 8.27], [4.98, 13.36, 11.54], [10.89, 9.68, 8.49], [9.9, 5.23, 0.59], [12.54, 8.97, 12.17], [12.89, 8.58, 5.31], [8.17, 11.8, 3.66], [9.77, 1.58, 13.22], [1.44, 8.97, 6.98], [13.85, 11.75, 0.03], [8.65, 0.64, 2.83], [7.23, 8.42, 8.2], [12.06, 12.65, 3.39], [12.94, 4.4, 13.43], [0.74, 1.2, 13.45], [6.52, 7.8, 13.91], [6.69, 11.63, 0.37], [2.99, 10.79, 2.04], [2.65, 12.35, 5.32], [4.15, 6.53, 8.65], [2.29, 11.98, 8.89], [4.17, 13.93, 0.82], [10.13, 13.44, 6.94], [2.14, 5.35, 0.44], [10.23, 12.37, 12.6], [5.53, 3.4, 1.86], [1.87, 8.71, 13.79], [1.53, 1.42, 6.15], [9.22, 8.79, 4.93], [13.35, 13.19, 10.56], [4.13, 2.56, 12.46], [12.16, 1.73, 4.84], [4.95, 0.87, 4.6], [7.74, 11.7, 10.02], [1.01, 0.02, 2.95], [12.46, 6.08, 9.31], [7.8, 4.66, 9.14], [4.61, 3.06, 8.39], [3.65, 4.62, 5.24], [13.68, 12.37, 6.52], [11.8, 1.16, 1.21], [13.39, 7.73, 1.28], [0.02, 4.89, 5.62], [7.32, 4.39, 12.84], [8.27, 1.28, 11.37], [6.03, 12.24, 6.59]]}}, "density": {"method": "The volume that VASP's r²SCAN+rVV10 gave after the learned potential's quench.", "known_error": "It was about 4% under the measured density in 32 chalcogenide glasses and films.", "g_per_cm3": 5.41}, "thermal_conductivity": {"method": "Calculated by the harmonic theory of Allen and Feldman, in r²SCAN+rVV10 without spin, by our plane-wave PAW DFT code. That relaxed the cell's atoms again at its volume, to 0.003 eV/Å, and found its force constants by perturbation theory, at 420 eV and Γ. They were interpolated to 4×4×4 wavevectors. The long-ranged forces of the Born charges are left out in this cell, where the filled and empty levels at that k-point, which may be a defect's, lie within 0.5 eV, and the levels there are smeared by 0.05 eV. A mode's diffusivity sums its couplings to the others by the heat flux, and we gave that sum's delta function a Gaussian's standard deviation of 0.32 meV, which is four spacings of the lower half of the modes. The modes have Bose–Einstein statistics, and the structure is frozen at every temperature. Anharmonicity, the long free paths of sound waves, any electrons' heat and a film's interfaces are left out.", "known_error": "It usually reads low, and it failed its check on changes. For about 35 chalcogenide glasses and films at room temperature, it gave a median of about 0.75 of the measured value, and 0.6 to 1.15 for eight in ten. Most bulk selenides read about 0.7, as did Ge₂Sb₂Te₅, the best-measured film, while one laboratory's films and two Te-rich glasses mostly read high. It followed the changes among bulk Ge–Ga–Se glasses, but among like tellurides it did worse than assuming none. Other temperatures are unchecked, and many such glasses soften or crystallise below 600 K.", "cautions": ["Some of these results are doubtful; see the notes after them."], "at_300_k_w_per_m_k": 0.182, "along_x_y_and_z_at_300_k_w_per_m_k": [0.189, 0.181, 0.175], "by_temperature_w_per_m_k": {"100 K": 0.164, "150 K": 0.174, "200 K": 0.178, "250 K": 0.18, "300 K": 0.182, "400 K": 0.183, "500 K": 0.183, "600 K": 0.184}, "notes_on_the_results": {"cautions": ["In this cell, some interpolated modes away from Γ are imaginary, and are left out."]}}, "run_times": ["r²SCAN+rVV10 relaxation, perturbation theory and Allen–Feldman sums in our DFT code (100 atoms): 3,605 s on 16 vCPUs (AMD EPYC)."]}